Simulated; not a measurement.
{"formula": "Na4Au2SbP", "space_group": "Amm2", "property": "relaxed structure and formation energy", "method": {"name": "r²SCAN", "program": "dft", "known_error": "On compounds other than oxides and halides in our tests, it missed measured formation enthalpies by 0.06 eV per atom and volumes by 1.6% on average. Its competing phases and elements may have used any of our builds. Put on one zero, their energies agreed within 0.13 meV per atom in nine of ten, but about one magnetic run in fifty ended in another state."}, "notes": ["A learned potential took the relaxation's first steps, and DFT finished it. No distortion of lower symmetry was looked for, except any that an order of spins or orbitals brings, so the crystal may be unstable against one.", "The values with spin–orbit coupling rest on a further run, with no atom moved. All the others leave it out.", "The hull is built from a list of measured and predicted phases of these elements, in the same method. Most of those were relaxed by a learned potential and then loosely by DFT, which in a few left the potential's cell as it was.", "In our tests the cohesive energies of 22 transition metals missed by 0.4 eV per atom on average, and a compound carries its elements' errors in proportion.", "A label such as Na1 counts that element's sites, in the structure's order.", "The formation energy is relative to bcc Na, fcc Au, rhombohedral Sb and black P (measured enthalpies usually start from red P or else from white P, which lies higher).", "Our list of phases has no other structure of this formula, so none was compared.", "With spin–orbit coupling a gap in r²SCAN is usually too narrow, so it needn't be nearer the real one than the gap without."], "caution": "Some of these results are doubtful; see the notes after them.", "structure": {"cell": {"a": 5.776, "b": 8.979, "c": 7.274}, "sites": [["Na", "4d", 0, 0.1743, 0], ["Na", "4e", 0.5, 0.1835, 0.303], ["Au", "4c", 0.2511, 0, 0.6828], ["Sb", "2a", 0, 0, 0.3717], ["P", "2b", 0.5, 0, 0.9456]], "relaxed_in": "r²SCAN", "before_relaxation": {"source": "a calculated one from the Open Quantum Materials Database", "space_group": "Amm2", "cell": {"a": 5.84, "b": 9.022, "c": 7.222}, "sites": [["Na", "4d", 0, 0.1768, 0], ["Na", "4e", 0.5, 0.1837, 0.3077], ["Au", "4c", 0.2521, 0, 0.683], ["Sb", "2a", 0, 0, 0.3684], ["P", "2b", 0.5, 0, 0.9503]]}}, "values": {"formation_energy_eV_per_atom": -0.551, "energy_above_hull_meV_per_atom": 10, "cohesive_energy_eV_per_atom": 2.69, "band_gap_eV": 0.53, "gap_is_direct": false, "least_direct_gap_eV": 0.56, "density_g_per_cm3": 5.62, "volume_Å3_per_atom": 23.58, "magnetic_order": "none", "formation_energy_with_spin_orbit_eV_per_atom": -0.551, "band_gap_with_spin_orbit_eV": 0.4, "least_direct_gap_with_spin_orbit_eV": 0.45, "dimensions_of_bonding": 3, "is_polar": true, "nearest_neighbours_Å": {"Au–P": 2.39, "Au–Sb": 2.69, "Na–P": 3.03, "Na–Sb": 3.07}, "neighbours": {"Na1": "2 Sb at 3.07 and 3.12 Å, 5 Na (1 at 3.13, 2 at 3.47 and 2 at 3.63 Å), 4 Au (2 at 3.14 and 2 at 3.52 Å) and 2 P at 3.31 Å", "Na2": "2 P at 3.03 and 3.08 Å, 5 Na (1 at 3.30, 2 at 3.47 and 2 at 3.63 Å), 4 Au (2 at 3.30 and 2 at 3.52 Å) and 2 Sb at 3.36 Å", "Au": "1 P at 2.39 Å, 1 Sb at 2.69 Å, 2 Au at 2.88 and 2.90 Å and 8 Na (2 at 3.14, 2 at 3.30 and 4 at 3.52 Å)", "Sb": "2 Au at 2.69 Å (65° apart) and 8 Na (2 at 3.07, 2 at 3.12 and 4 at 3.36 Å)", "P": "2 Au at 2.39 Å (74° apart) and 8 Na (2 at 3.03, 2 at 3.08 and 4 at 3.31 Å)"}, "lowest_mixture_of_other_formulas": [{"formula": "Na2AuP", "space_group": "Cmcm", "share_of_atoms": 0.5, "formation_energy_eV_per_atom": -0.573, "structure_is_by_analogy": true}, {"formula": "Na2AuSb", "space_group": "Cmcm", "share_of_atoms": 0.5, "formation_energy_eV_per_atom": -0.549, "structure_is_from": "the Materials Project"}], "energy_above_that_mixture_meV_per_atom": 10}, "notes_on_the_results": {"notes": ["With a gap as narrow as this crystal's, r²SCAN can put the wrong valley lowest, as it does in Ge.", "No moments survive from a start with parallel spins.", "The band gap is indirect, from the zone-boundary point k = (0, 1, 0) to Γ. The least direct gap lies at the zone-boundary point k = (0, 1, 0). Here k is in the reciprocal axes of the conventional cell.", "Spin–orbit coupling changes the gap by at most a third, and on average narrows the direct gaps by under a third of the least one, so the bands are taken not to be inverted by it.", "Without spin–orbit coupling, a narrow gap in r²SCAN of a compound of Sb, Te, Hg or Tl can be too wide as well as too narrow."]}, "run_times": {"relaxation_and_ground_state": ["The learned potential PET-MAD, first guess at the structure, which DFT may not use (8 atoms): 12 s on 4 vCPUs (Intel Xeon).", "r²SCAN single point, 4 runs (8 atoms): from 16 s (48 k-points, spin-polarised) to 44 s (256 k-points) on 4 vCPUs (Intel Xeon), summing to 92 s.", "r²SCAN relaxation (8 atoms, 96 k-points, 5 steps): 26 s on 4 vCPUs (Intel Xeon).", "r²SCAN single point with band energies, 2 runs (8 atoms, 144 k-points): 27 s (bands at 21 k-points) and 33 s (bands at 125 k-points) on 4 vCPUs (Intel Xeon).", "r²SCAN+SOC single point with band energies, 2 runs (8 atoms, 72 k-points): 15 s (bands at 10 k-points) and 16 s (with a search for the band edges over many further k-points) on 16 vCPUs (Intel Xeon).", "Together these used 21 vCPU-minutes."]}}